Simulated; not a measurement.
{"formula": "La3Te4", "space_group": "I-43d", "property": "sound speeds, the Debye temperature, and rough estimates of the thermal conductivity", "method": {"name": "Christoffel's equation for sound, starting from the crystal as relaxed in rVV10", "program": "VASP 6.6.1", "run_in": "rVV10", "by_quantity": ["Debye temperature, longitudinal speed of sound, transverse speed of sound: rVV10, from the elastic constants"], "in_general": "The elastic constants, from strained cells in the ground state's own method, give the speeds and the Debye temperature. Cahill's model gives the conductivity of a glass, and Slack's formula a rough one for the crystal, with no scattering calculated and the anharmonicity guessed from Poisson's ratio. In our test on 51 measured crystals, with r²SCAN's elastic constants, Slack's was typically off by a factor of 2.6, either way. The ground state's own program gives the stresses. Our own scripts fit the elastic constants to them, and apply the published formulas."}, "caution": "Some of these results are doubtful; see the notes after them.", "values": {"longitudinal_sound_speed_of_a_polycrystal_in_km/s": 3.48, "shear_sound_speed_of_a_polycrystal_in_km/s": 1.78, "Debye_mean_of_the_sound_speeds_in_km/s": 1.99, "highest_sound_speed_in_any_direction_in_km/s": 3.61, "lowest_sound_speed_in_any_direction_in_km/s": 1.66, "acoustic_impedance_of_a_polycrystal_in_MRayl": 22.8, "Debye_temperature_from_the_elastic_constants_in_K": 183, "least_lattice_thermal_conductivity_at_300_K_by_Cahill's_model_in_W/(m_K)": 0.37, "lattice_thermal_conductivity_at_300_K_by_Slack's_formula_in_W/(m_K)": null}, "structure": {"cell": {"a": 9.793}, "sites": [["La", "12a", 0.375, 0, 0.25], ["Te", "16c", 0.0747, 0.0747, 0.0747]], "relaxed_in": "rVV10", "starting_structure": "a measured one from the Crystallography Open Database"}, "notes_on_the_results": {"notes": ["Sound, from the elastic constants by VASP's rVV10: in a polycrystal 3.48 km/s lengthwise and 1.78 in shear, from a bulk modulus of 51.6 GPa, a shear modulus of 20.7 GPa and a density of 6.56 g/cm³. Its acoustic impedance is 22.8 MRayl.", "The three waves' speeds in km/s are 3.61, 1.66 and 1.66 along a. Over all directions they range from 1.66 to 3.61.", "Debye temperature: 183 K, from a mean speed of 1.99 km/s, which is over the single crystal's directions and weights the slowest waves most.", "Cahill's model gives 0.37 W/(m K) at 300 K for the conductivity that its lattice would have as a glass, which is roughly the least that it could have.", "In rVV10 it is a metal, whose electrons carry and scatter heat, so Slack's estimate is left out.", "A strain moves atoms by up to 0.07 Å, so a constant may depend on the strain's size."]}, "run_times": {"this_calculation": ["The learned potential PET-OMat, finite-difference Hessian to precondition DFT's relaxation, 3 runs (14 atoms): 9 to 10 s each on 4 vCPUs (Intel Xeon), summing to 28 s.", "VASP, rVV10 relaxation in a fixed cell for the elastic constants, 3 runs (14 atoms, 7×7×7 k-mesh): from 7.2 min (3 steps) to 68 min (6 steps) on 16 vCPUs, summing to 1.9 h.", "VASP, rVV10 single point for the elastic constants (14 atoms, 7×7×7 k-mesh): 2.6 min on 16 vCPUs (AMD EPYC).", "Together these used 30 vCPU-hours."]}}